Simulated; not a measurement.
{"formula": "Au2GaSn8", "space_group": "C2/m", "property": "Mössbauer parameters", "of": {"nucleus": "119Sn"}, "method": {"name": "r²SCAN", "program": "dft", "known_error": "In our tests its isomer shifts missed 27 measured ones by 0.12 mm/s on average, and its splittings were typically a quarter off, and too large for tin(II)."}, "notes": ["The parameters are for atoms at rest. Velocities are for the γ ray of 23.87 keV. The splitting has the sign of eQVzz, for the excited level's tabulated quadrupole moment Q of −132 mb (Stone, IAEA, INDC(NDS)-0833, 2021). A site's number counts its element's sites in the structure's order.", "The isomer shift is against CaSnO₃ or SnO₂, from the density at the nucleus by a straight line that is fitted to the measured shifts of 27 sites. How well it ranks similar crystals hasn't been tested.", "Spin–orbit coupling is left out, which can move the gradients at and beside Au and Sn. In our tests it moved some heavy elements' by next to nothing, and Bi's in Bi₂Se₃ by over half.", "Where the asymmetry is near 1, the signs and Vzz's axis say little.", "The remaining notes are on the crystal's structure and ground state.", "r²SCAN puts grey tin, the reference for Sn, about 0.1 eV per atom too far below white tin, the metal (against the real difference in Mehl et al., arXiv:2010.07168). So a metal's formation energy can be about 0.1 eV too high for each Sn atom, as our fit to measured intermetallics also finds, with a wide scatter. That changes its energy above the hull only where elemental Sn is a competing phase."], "caution": "The crystal's structure or ground state is in some doubt; see the notes after the results.", "values": {"sites": {"Sn1": {"isomer_shift_mm_per_s": 2.74, "quadrupole_splitting_mm_per_s": -0.19, "Vzz_1e21_V_per_m2": 2.03, "asymmetry": 0.89, "Vzz_axis": "at 72° to its shortest bond (to Sn)"}, "Sn2": {"isomer_shift_mm_per_s": 2.58, "quadrupole_splitting_mm_per_s": -0.46, "Vzz_1e21_V_per_m2": 4.9, "asymmetry": 0.93, "Vzz_axis": "at 82° to its shortest bond (to Au)"}, "Sn3": {"isomer_shift_mm_per_s": 2.49, "quadrupole_splitting_mm_per_s": -0.2, "Vzz_1e21_V_per_m2": 2.4, "asymmetry": 0.07, "Vzz_axis": "at 66° to its shortest bond (to Au)"}, "Sn4": {"isomer_shift_mm_per_s": 2.66, "quadrupole_splitting_mm_per_s": -0.56, "Vzz_1e21_V_per_m2": 6.74, "asymmetry": 0.15, "Vzz_axis": "at 80° to its shortest bond (to Au)"}}, "mean_isomer_shift_mm_per_s": 2.62}, "structure": {"cell": {"a": 17.226, "b": 4.311, "c": 7.852, "beta": 80.41}, "sites": [["Au", "4i", 0.2868, 0, 0.2361], ["Ga", "2a", 0, 0, 0], ["Sn", "4i", 0.0693, 0, 0.3489], ["Sn", "4i", 0.1752, 0, 0.9888], ["Sn", "4i", 0.3074, 0, 0.5857], ["Sn", "4i", 0.4515, 0, 0.227]], "relaxed_in": "r²SCAN", "starting_structure": "a calculated one from the Alexandria database"}, "ground_state": {"method": "r²SCAN", "program": "dft", "energy_above_hull_meV_per_atom": 126, "magnetic_order": "none"}, "notes_on_the_results": {"notes": ["At Sn1, a coarser mesh of k-points changes the quadrupole splitting by 0.02 mm/s.", "By Löwdin's projections, Sn2's valence shell holds 1.63 s and 2.45 p electrons, of which the p orbital along the axis of Vzz holds 0.78 electrons, and the two across it 0.83 each on average; Sn3's valence shell holds 1.62 s and 2.56 p electrons, of which the p orbital along the axis of Vzz holds 0.85 electrons, and the two across it 0.85 each on average; Sn4's valence shell holds 1.58 s and 2.33 p electrons, of which the p orbital along the axis of Vzz holds 0.72 electrons, and the two across it 0.80 each on average. These counts move charge from anions to cations, so they compare only between sites with like neighbours, and to about 0.03 electron. In our tests an imbalance of under 0.2 electron followed the gradient poorly. In a few test crystals an s electron was worth about +3.6 mm/s of shift, and a p electron −0.4.", "The remaining notes are on the crystal's structure and ground state.", "The crystal's relaxation moved far from the starting structure."]}, "run_times": {"this_property": ["r²SCAN single point with electric field gradients, 2 runs (11 atoms): 18 s (756 k-points) and 29 s (360 k-points) on 16 vCPUs.", "r²SCAN single point (11 atoms, 360 k-points): 44 s on 16 vCPUs (Intel Xeon).", "Together these used 24 vCPU-minutes."]}}